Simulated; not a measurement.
{"formula": "Cs2PuI2Cl4", "space_group": "C2/m", "property": "orbital make-up of the electronic states", "method": {"name": "r²SCAN+U (U = 1 eV on Pu), with Löwdin's projections of the states", "program": "dft", "known_error": "We haven't tested it with a U on an f shell, and without a U another choice of orbitals often changes a share by 10 to 60% of itself, and typically moves a centre by 0.1 eV, or by 0.3 for an early metal's d and 0.7 for a metal's p."}, "notes": ["The DFT code projects the states on free atoms' orbitals, made orthogonal by Löwdin's method, and our own script averages over energy, so counts and shares are approximate.", "A shell's centre is the mean energy of the middle 80% of its filled states, over all its element's atoms, and its marks are the means around their 10% and 90% points. Its count includes its share of the bonds, so a formally empty shell has one too.", "Energies are from the valence-band top, and states are counted down to −12 eV, or −17 for Cs 5p, Pu 6d, I 5p and Cl 3p. A shell may have gaps between its marks, so its centre is a mean and needn't be a level. Weight in a distant band can pull a mark far out, and the centre too.", "The U lowers the filled states of the shell that it acts on and raises the empty ones, so these figures depend on its size.", "In reality the 5f states of Pu are much changed by spin–orbit coupling and by correlation, which are left out, so their figures are only a rough guide.", "The shares of the highest filled and the lowest empty state are means over any states that are degenerate with them. Those within 0.3 eV can differ, since a flatter band nearby can outweigh that state.", "The rest of the states lies in shells that aren't named, such as most elements' outer s, or in no orbital, as between the atoms. Most metals' empty p shells aren't projected on, so their neighbours' counts and shares take in part of that weight.", "The empty d shell of Cs isn't projected on, so the other atoms' shares take in part of that weight.", "The d shell of Pu is wide enough to take in part of the neighbours' states, so its weight in the filled states can be too high.", "These states are calculated without spin–orbit coupling, which would split Cs 5p and I 5p.", "The remaining notes are on the crystal's structure and ground state.", "r²SCAN+U can choose the wrong magnetic order, or give one to a crystal that really has none."], "caution": "The crystal's structure or ground state is in some doubt; see the notes after the results.", "structure": {"cell": {"a": 13.492, "b": 7.99, "c": 8.072, "beta": 125.04}, "sites": [["Cs", "4i", 0.2449, 0, 0.718], ["Pu", "2a", 0, 0, 0], ["I", "4i", 0.2716, 0, 0.2339], ["Cl", "8j", 0.022, 0.2261, 0.2511]], "relaxed_in": "r²SCAN+U (U = 1 eV on Pu)", "starting_structure": "a calculated one, made by putting other elements into a structure from the Materials Project or the Crystallography Open Database and relaxing it with the learned potential PET-OMat"}, "values": {"filled_shells": {"Cs 5p": {"electrons_per_atom": 6.0, "centre_eV": -6.87, "lower_mark_eV": -6.9, "upper_mark_eV": -6.8}, "Pu 6d": {"electrons_per_atom": 2.3, "centre_eV": null, "lower_mark_eV": null, "upper_mark_eV": -1.3}, "Pu 5f": {"electrons_per_atom": 4.9, "centre_eV": -1.82, "lower_mark_eV": -2.5, "upper_mark_eV": -0.5}, "I 5p": {"electrons_per_atom": 5.3, "centre_eV": -0.62, "lower_mark_eV": -1.8, "upper_mark_eV": -0.2}, "Cl 3p": {"electrons_per_atom": 5.4, "centre_eV": -1.97, "lower_mark_eV": -2.9, "upper_mark_eV": -1.0}}, "shares_within_0.3_eV_of_the_valence_band_top_percent": {"I 5p": 74, "Cl 3p": 16, "Pu 5f": 7, "Pu 6d": 1, "the rest": 2}, "shares_within_0.3_eV_of_the_conduction_band_bottom_percent": {"Pu 5f": 82, "I 5p": 10, "Cl 3p": 7, "the rest": 1}, "shares_of_the_highest_filled_state_percent": {"I 5p": 60, "Pu 5f": 25, "Cl 3p": 14, "the rest": 1}, "shares_of_the_lowest_empty_state_percent": {"Pu 5f": 91, "I 5p": 4, "Cl 3p": 3, "the rest": 1}}, "ground_state": {"method": "r²SCAN+U", "program": "dft", "energy_above_hull_meV_per_atom": 40, "magnetic_order": "antiferromagnetic"}, "notes_on_the_results": {"notes": ["Part of Pu 6d lies far down, among the s bands, which pull its lower mark down to −14.2 eV, and can pull its centre too, which comes out at −4.41 eV, so neither is given as a value.", "The highest energy at which Cs 5p holds most of the states is −6.80 eV, and the next band begins 3.50 eV above that.", "The remaining notes are on the crystal's structure and ground state.", "The ground state's moments on plutonium are the spins alone, without the orbital moments that spin–orbit coupling brings. The real moments on plutonium, and their order, may be quite different, or they may vanish.", "The electrons with a U may settle in several states, and this is the lowest that a search found in this cell."]}, "run_times": {"this_property": ["r²SCAN+U single point with density of states (18 atoms, 48 k-points, 405-point k-mesh for the density of states, spin-polarised): 3.9 min on 16 vCPUs (Intel Xeon)."]}}